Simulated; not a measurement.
{"formula": "CaB6", "space_group": "Pm-3m", "property": "the elastic constants, and the bulk, shear and Young's moduli", "method": {"name": "small strains, starting from the crystal as relaxed in PBE", "program": "our DFT code", "run_in": "PBE", "as_run": ["Our DFT code strained the relaxed crystal, in PBE."], "in_general": "The cell is strained slightly along each independent direction, its atoms are relaxed, and the elastic constants are read from the stresses, in the ground state's own method and magnetic order. The moduli are Hill's means for a dense polycrystal at 0 K. They say how a perfect crystal gives at first, and nothing of when it yields or breaks. Our DFT code, VASP or ABINIT gives the forces and stresses, and our own scripts fit the constants to them. Outside our DFT code they also relax the atoms, and they correct VASP's stress for its cutoff."}, "notes": ["Our DFT code strained the relaxed crystal, in PBE."], "caution": "Some of these results are doubtful; see the notes after them.", "structure": {"cell": {"a": 4.147}, "sites": [["Ca", "1a", 0, 0, 0], ["B", "6f", 0.2017, 0.5, 0.5]], "relaxed_in": "PBE", "starting_structure": "a measured one from the Crystallography Open Database"}, "values": {"bulk_modulus_in_GPa": 150, "shear_modulus_in_GPa": 85, "Young's_modulus_in_GPa": 214}, "notes_on_the_results": {"notes": ["Elastic constants in GPa (atoms relaxed under strains of about 2%): C₁₁ = 433, C₁₂ = 8.4, C₄₄ = 40.8.", "A polycrystal, by Hill's mean: bulk modulus 150 GPa, shear modulus 84.8 GPa, Young's modulus 214 GPa, Poisson's ratio 0.26. The crystal is so anisotropic that the mean is only a rough guide, since Reuss's and Voigt's bounds put the shear modulus between 60.2 and 109 GPa."]}, "run_times": {"this_calculation": ["Our DFT code, PBE relaxation in a fixed cell for the elastic constants, 2 runs (7 atoms, 16×16×16 k-mesh, 5 steps): 32 to 34 s each on 16 vCPUs (AMD EPYC)."]}}